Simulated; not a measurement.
{"formula": "Na6Ca3P4S16", "space_group": "R3m", "property": "spin–orbit splittings at the band edges", "method": {"name": "r²SCAN with spin–orbit coupling", "program": "dft", "known_error": "In our tests on 11 semiconductors with no atom heavier than tellurium, r²SCAN's split-off energies were typically 5% under the measured ones (in Carrier and Wei, arXiv:cond-mat/0403409), while its gaps are usually too narrow, and its spin splittings have had only one test against measurement (Sakano et al., arXiv:1205.3005)."}, "notes": ["The bands, and so the gap, were made self-consistent with spin–orbit coupling, with no atom moved.", "Coordinates of k are in the reciprocal axes of the conventional cell.", "The remaining notes are on the crystal's structure and ground state.", "The gap in r²SCAN is typically 20 to 30% too narrow, by our tests."], "structure": {"cell": {"a": 19.101, "c": 6.055}, "sites": [["Na", "18c", 0.0222, 0.2394, 0], ["Ca", "9b", 0.2489, 0.7511, 0.1278], ["P", "3a", 0, 0, 0.8534], ["P", "9b", 0.1608, 0.8392, 0.4354], ["S", "3a", 0, 0, 0.5092], ["S", "9b", 0.0995, 0.9005, 0.3703], ["S", "9b", 0.1722, 0.8278, 0.7689], ["S", "9b", 0.2738, 0.7262, 0.6126], ["S", "18c", 0.0995, 0.3717, 0.2894]], "relaxed_in": "r²SCAN", "starting_structure": "a guess, made by putting other elements into another crystal's structure, and relaxing or resizing it with learned potentials"}, "values": {"r²SCAN_gap_without_the_coupling_eV": 2.74, "r²SCAN_gap_with_the_coupling_eV": 2.73, "valence_top_at": "zone-boundary point k = (0, 1, 0.5)", "conduction_bottom_at": "zone-boundary point k = (0, 1, 0.5)", "valence_spin_splitting_meV": 0, "valence_spin_splitting_coefficient_α_eV_Å": "under 0.05", "conduction_spin_splitting_meV": 0, "conduction_spin_splitting_coefficient_α_eV_Å": "under 0.05"}, "ground_state": {"method": "r²SCAN", "program": "dft", "energy_above_hull_meV_per_atom": 0, "magnetic_order": "none"}, "notes_on_the_results": {"notes": ["Without the coupling, neither edge is a threefold level that lies clear of the other bands, so no split-off energy is given.", "Spins at the valence edge: the band's two branches lie within 1 meV of each other. Near the zone-boundary point k = (0, 1, 0.5) they have no splitting that is linear in k, or one with a coefficient under 0.05 eV Å. The fit gives about 0.023, which is too small to be resolved here.", "Spins at the conduction edge: the band's two branches lie within 1 meV of each other. Near the zone-boundary point k = (0, 1, 0.5) they have no splitting that is linear in k, or one with a coefficient under 0.05 eV Å."]}, "run_times": {"this_property": ["r²SCAN+SOC single point with band energies (29 atoms, 16 k-points, with a search for the band edges over many further k-points): 2.8 min on 16 vCPUs (Intel Xeon)."]}}